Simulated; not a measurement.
{"formula": "Co3Ni", "space_group": "Pm-3m", "property": "Bader charges", "method": {"name": "r²SCAN, with Bader's analysis of the density", "program": "our DFT code", "known_error": "In our tests on over 100 crystals, our DFT code's and VASP's mean charges of an element differed by 0.01 e in the median, and by about 0.3 e at most, in perchlorates, where our DFT code's match a calculation with all the electrons."}, "notes": ["A Bader charge is not an oxidation state: in a salt it's usually smaller, and in an alloy it also counts how the atoms share the space.", "Our own script averages the atoms' charges, and gives any maximum of the density on a bond between two like atoms of a non-metal or metalloid to those atoms.", "Electrons between the atoms, as in an electride, count as an atom's unless the density has a maximum there.", "The remaining notes are on the crystal's structure and ground state.", "r²SCAN puts the magnetic metals Cr, Fe and Co too low in energy beside many of their compounds, so one that has been made can seem unstable, most of all where that element is among its competing phases.", "r²SCAN can give a metal moments that are too large, or that the real one lacks, and can choose the wrong order."], "caution": "The crystal's structure or ground state is in some doubt; see the notes after the results.", "values": {"mean_charges_e": {"Co": 0.08, "Ni": -0.23}, "mean_basin_volumes_Å3": {"Co": 10.6, "Ni": 11.0}}, "structure": {"cell": {"a": 3.498}, "sites": [["Co", "3c", 0, 0.5, 0.5], ["Ni", "1a", 0, 0, 0]], "relaxed_in": "r²SCAN", "starting_structure": "a calculated one from the Materials Project"}, "ground_state": {"method": "r²SCAN", "program": "our DFT code", "energy_above_hull_meV_per_atom": 14, "magnetic_order": "ferromagnetic"}, "notes_on_the_results": {"notes": ["The remaining notes are on the crystal's structure and ground state.", "The crystal lies 14 meV per atom above another structure of this formula, one from the Materials Project in space group P6_3/mmc."]}, "run_times": {"this_property": ["Our DFT code, r²SCAN single point with Bader charges (4 atoms, 5,324 k-points, spin-polarised): 54 s on 4 vCPUs (AMD EPYC)."]}}